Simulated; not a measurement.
{"formula": "CaCu5Al7", "space_group": "Imm2", "property": "Bader charges", "method": {"name": "r²SCAN, with Bader's analysis of the density", "program": "our DFT code", "known_error": "In our tests on over 100 crystals, our DFT code's and VASP's mean charges of an element differed by 0.01 e in the median, and by about 0.3 e at most, in perchlorates, where our DFT code's match a calculation with all the electrons."}, "notes": ["Sites are numbered by element in the order of the structure's list, and are given only where an element's atoms differ by 0.05 e or more.", "A Bader charge is not an oxidation state: in a salt it's usually smaller, and in an alloy it also counts how the atoms share the space.", "Our own script averages the atoms' charges, and gives any maximum of the density on a bond between two like atoms of a non-metal or metalloid to those atoms.", "Electrons between the atoms, as in an electride, count as an atom's unless the density has a maximum there."], "structure": {"cell": {"a": 5.082, "b": 8.704, "c": 8.655}, "sites": [["Ca", "2a", 0, 0, 0], ["Cu", "2b", 0, 0.5, 0.274], ["Cu", "8e", 0.2486, 0.2523, 0.7499], ["Al", "2a", 0, 0, 0.3517], ["Al", "2a", 0, 0, 0.6561], ["Al", "2b", 0, 0.5, 0.7303], ["Al", "4d", 0, 0.2882, 0.4946], ["Al", "4d", 0, 0.3484, 0.0099]], "relaxed_in": "r²SCAN", "starting_structure": "a calculated one from the Alexandria database"}, "values": {"mean_charges_e": {"Ca": 1.27, "Cu": -1.24, "Al": 0.71}, "charges_of_unlike_sites_e": {"Cu1": -0.77, "Cu2": -1.36, "Al1": 0.31, "Al2": 0.86, "Al3": 0.76, "Al4": 0.84, "Al5": 0.67}, "mean_basin_volumes_Å3": {"Ca": 12.9, "Cu": 17.9, "Al": 12.7}}, "ground_state": {"method": "r²SCAN", "program": "our DFT code", "energy_above_hull_meV_per_atom": 0, "magnetic_order": "none"}, "run_times": {"this_property": ["Our DFT code, r²SCAN single point with Bader charges (13 atoms, 500 k-points): 27 s on 16 vCPUs (AMD EPYC)."]}}